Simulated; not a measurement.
{"material": "amorphous Mg₀.₈Ga₀.₂O₁.₁ on Si", "family": "amorphous insulators on silicon, germanium and other cubic channels", "design": {"channel": "Si", "host": "Mg", "guest": "Ga", "share": 0.2, "nitrogen": 0}, "what": "band alignment of amorphous Mg₀.₈Ga₀.₂O₁.₁ and Si(001), as the mean of 10 stacks", "method": "A stack is periodic, with two abrupt interfaces on Si(001), and has no native oxide, interlayer, hydrogen or fixed charge. The insulator has just enough extra anions to take the electrons of the faces' cut bonds. The insulator was melted and quenched between the faces by the learned potential PET-MAD, with every mass set to 25 u, under restraints that keep the channel whole, its back bonds free of anions, the anions apart and the film unpolarised. Then r²SCAN relaxed it for up to about eight steps at one k-point, with the channel's inner planes held, and lined up the two sides by the potentials at their atoms. The insulator's edges are medians over 6 cells of the glass alone, which PET-MAD quenched and r²SCAN relaxed. They are from PBE0 with 1/ε∞ of exact exchange, in one snapshot of PET-MAD's zero-point and 300 K vibrations. The channel's edges are HSE06's at r²SCAN's lattice, with the valence edge raised as spin–orbit coupling raises r²SCAN's. The code is our DFT code, but for the channel's lattice and spin–orbit shift and the glass's ε∞, which are VASP's. The optical permittivity is from r²SCAN in VASP.", "check_against_measurements": {"summary": "This method failed its check, against internal photoemission from one group on 12 channels and photoemission from seven groups on silicon. Between channels, a change in the insulator's conduction edge over the channel's valence edge was 0.68 eV off (root mean square), where 0.5 was allowed and predicting no change gives 0.70. A change of insulator was 0.69 eV off for electrons, against 0.64, and 0.87 for holes, against 0.92. Without silica, both were about twice as far off as predicting no change. Against internal photoemission, the conduction edges of insulators other than silica lay 0.5 eV too low on silicon, on average, and 0.5 eV too high on germanium. Barriers for holes were 0.7 eV too high on average, and Al₂O₃'s and HfO₂'s on silicon 0.9 to 2.3 eV too high. Nine of the alloy channels weren't compared, SiGe among them. The channel's gap, which the barrier for electrons subtracts, is unchecked, as are the density, the permittivity and the bonds.", "properties": {}}, "caveats": ["The potential feels no long-range field, and it sets where the ions near the interface end up, and so the interface's dipole. Melting eight pairs again in r²SCAN moved their mean barriers by up to 0.7 eV, and the standard errors leave that out.", "A stack has a gap if r²SCAN gives it over 0.3 eV at its one k-point. The others are averaged in, and the mean is unsound if they are the majority.", "By our own rule, a cell is partly crystallised if its cations' strongest Bragg peak is over half a perfect crystal's. Glassy ones have 0.15 to 0.4 of it, and some lie between.", "The hybrid's gaps of these glasses can miss those of real films by about 2 eV either way. Silica's is 9.9 eV against a measured 8.9 (Afanas'ev and Stesmans, 2000)."], "against_photoemission": "This very pair wasn't compared. In the check's MgO on Si, the insulator's conduction edge over the channel's valence edge is 0.80 eV below one group's measured value, and the barrier for holes is 0.31 eV above what follows from that group's gap of the insulator. This design may miss by another amount.", "percent_of_stacks_with_a_gap": 90.0, "channel_gap_ev": 1.117, "values": {"electron_barrier_ev": 0.791, "hole_barrier_ev": 3.429, "insulator_gap_ev": 5.337, "density_g_cm3": 3.383, "optical_permittivity": 2.985}, "standard_errors_of_sampling": {"electron_barrier_ev": 0.138, "hole_barrier_ev": 0.141, "insulator_gap_ev": 0.057, "density_g_cm3": 0.022, "optical_permittivity": 0.01}, "standard_deviation_between_stacks_ev": 0.425, "with_the_glass_edges_from": {"r2scan": {"electron_barrier_ev": 0.122, "hole_barrier_ev": 1.826}, "hse06": {"electron_barrier_ev": 0.335, "hole_barrier_ev": 2.623}, "dielectric_dependent_pbe0_at_rest": {"electron_barrier_ev": 0.907, "hole_barrier_ev": 3.597}}, "partly_crystallised_but_counted_with_the_rest": {"stacks": "0 of 10", "cells_of_the_glass": "0 of 6"}, "definitions": "The barrier for holes is the channel's valence edge less the insulator's, and that for electrons is the insulator's conduction edge less the channel's. By our own rule, the glass's valence edge passes over one filled level for every 20 anions, which in oxides usually puts it 0.2 to 0.7 eV under the highest, and with nitrogen can put it further. Its conduction edge passes over up to as many empty levels that are spread over fewer than ten atoms.", "run_times": ["r²SCAN and HSE06 on the channel's crystal in our DFT code (8 atoms): 26 s on 16 vCPUs (Intel Xeon).", "melt, quench and vibrations of the glass with PET-MAD, 6 runs (126 atoms): 2,726 to 3,379 s each on 4 vCPUs (AMD EPYC).", "r²SCAN relaxation of the glass in our DFT code, 6 runs (126 atoms): 96 to 227 s each on 16 vCPUs (AMD EPYC).", "levels of the glass in our DFT code, once with HSE06 and twice with dielectric-dependent PBE0, 6 runs (126 atoms): 321 to 551 s each on 16 vCPUs (AMD EPYC).", "melt and quench of the insulator on the channel with PET-MAD, 10 runs (251 atoms): 647 to 2,565 s each on 16 vCPUs (AMD EPYC, Intel Xeon).", "r²SCAN relaxation of the stack in our DFT code, 10 runs (251 atoms): 92 to 632 s each on 16 vCPUs (AMD EPYC, Intel Xeon)."]}